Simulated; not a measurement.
{"formula": "C13H12BrN3O4", "space_group": "Cc", "property": "relaxed structure and formation energy", "method": {"name": "r²SCAN+rVV10", "program": "dft", "known_error": "On molecular and organic crystals with hydrogen in our tests, none with a Hubbard U, it put 14 formation energies 0.1 eV per atom below their measured enthalpies, and made volumes 5% too small, on average. Its competing phases and elements may have used any of our builds. Put on one zero, their energies agreed within 0.13 meV per atom in nine of ten, but about one magnetic run in fifty ended in another state."}, "notes": ["The hull is built from a list of measured and predicted phases of these elements, in the same method. Most of those were relaxed by a learned potential and then loosely by DFT, which in a few left the potential's cell as it was.", "The formation energy leaves out zero-point energy, which matters with so much hydrogen.", "The cohesive energy is relative to free atoms, and not to free molecules.", "An organic compound can lie far above the hull and still keep, since its bonds change only over high barriers.", "The groups are judged by their atoms' distances, and leave out bonds to metals.", "A label such as C1 counts that element's sites, in the structure's order.", "The formation energy is relative to graphite, H₂ molecules, O₂ molecules, N₂ molecules and solid Br₂.", "Our list of phases has no other structure of this formula, so none was compared.", "In a crystal of molecules, the gap in r²SCAN+rVV10 was typically 35 to 45% narrower than by G₀W₀ in our tests."], "values": {"formation_energy_eV_per_atom": -0.16, "energy_above_hull_meV_per_atom": 363, "cohesive_energy_eV_per_atom": 4.87, "band_gap_eV": 2.87, "gap_is_direct": false, "least_direct_gap_eV": 2.89, "density_g_per_cm3": 1.75, "volume_Å3_per_atom": 10.17, "magnetic_order": "none", "covalent_groups_of_non_metals_per_formula_unit": {"C13H12BrN3O4": 1}, "dimensions_of_bonding": 0, "is_polar": true, "nearest_neighbours_Å": {"C–H": 1.08, "C–O": 1.21, "O–N": 1.23, "C–N": 1.34, "C–C": 1.38, "C–Br": 1.9}, "neighbours": {"C1": "2 O at 1.21 and 1.34 Å (123° apart) and 1 C at 1.48 Å", "C2 and C5": "2 N at 1.34 to 1.40 Å and 1 C at 1.38 to 1.48 Å", "C3": "1 H at 1.08 Å, 1 N at 1.35 Å and 1 C at 1.38 Å (N–C–C 109°)", "C4, C7, C10 and C11": "1 H at 1.08 Å and 2 C at 1.38 to 1.40 Å (C–C–C 119 to 121°)", "C6": "2 C at 1.38 and 1.39 Å (122° apart) and 1 Br at 1.90 Å", "C8": "2 H at 1.09 Å (109° apart), 1 O at 1.44 Å and 1 C at 1.51 Å (O–C–C 106°)", "C9": "2 H at 1.09 Å (109° apart), 1 N at 1.46 Å and 1 C at 1.51 Å (N–C–C 111°)", "C12": "3 C (2 at 1.40 and 1 at 1.48 Å)", "C13": "3 H at 1.09 Å and 1 C at 1.48 Å", "H1, H2, H3, H4, H5, H6, H7, H8, H9, H10, H11 and H12": "1 C at 1.08 to 1.09 Å", "O1": "2 C at 1.34 and 1.44 Å (117° apart)", "O2": "1 C at 1.21 Å", "O3 and O4": "1 N at 1.23 to 1.24 Å", "N1": "3 C (1 at 1.36, 1 at 1.38 and 1 at 1.46 Å)", "N2": "2 O at 1.23 and 1.24 Å (123° apart) and 1 C at 1.40 Å", "N3": "2 C at 1.34 and 1.35 Å (106° apart)", "Br": "1 C at 1.90 Å"}, "lowest_mixture_of_other_formulas": [{"formula": "C", "share_of_atoms": 0.348}, {"formula": "NH4HCO3", "space_group": "Pccn", "share_of_atoms": 0.303, "formation_energy_eV_per_atom": -0.965, "structure_is_from": "the Materials Project"}, {"formula": "NH4Br", "space_group": "P-43m", "share_of_atoms": 0.182, "formation_energy_eV_per_atom": -0.6, "structure_is_from": "the Materials Project"}, {"formula": "NH4CH2O2N", "space_group": "Ibam", "share_of_atoms": 0.167, "formation_energy_eV_per_atom": -0.731, "structure_is_from": "the Materials Project"}], "energy_above_that_mixture_meV_per_atom": 363}, "structure": {"cell": {"a": 11.81, "b": 19.608, "c": 7.095, "beta": 125.19}, "sites": [["C", "4a", 0, 0.019, 0], ["C", "4a", 0.0059, 0.2059, 0.4541], ["C", "4a", 0.0221, 0.2399, 0.1825], ["C", "4a", 0.0829, 0.4627, 0.2919], ["C", "4a", 0.1336, 0.1978, 0.3237], ["C", "4a", 0.1394, 0.4736, 0.81], ["C", "4a", 0.1651, 0.4051, 0.3457], ["C", "4a", 0.1866, 0.0573, 0.6255], ["C", "4a", 0.2156, 0.1317, 0.6927], ["C", "4a", 0.2749, 0.466, 0.8797], ["C", "4a", 0.3003, 0.4112, 0.4123], ["C", "4a", 0.3554, 0.4757, 0.4295], ["C", "4a", 0.4597, 0.2993, 0.1079], ["H", "4a", 0.019, 0.2365, 0.7515], ["H", "4a", -0.003, 0.2663, 0.0294], ["H", "4a", 0.1216, 0.3553, 0.3336], ["H", "4a", 0.201, 0.1427, 0.828], ["H", "4a", 0.1976, 0.0453, 0.4867], ["H", "4a", 0.2564, 0.0248, 0.774], ["H", "4a", 0.3213, 0.1446, 0.7557], ["H", "4a", 0.3165, 0.416, 0.8904], ["H", "4a", 0.3509, 0.2851, 0.0125], ["H", "4a", 0.3643, 0.3665, 0.4512], ["H", "4a", 0.4756, 0.3498, 0.1831], ["H", "4a", 0.4767, 0.0423, 0.7368], ["O", "4a", 0.0455, 0.0456, 0.5473], ["O", "4a", 0.0709, 0.0666, 0.0168], ["O", "4a", 0.2448, 0.2094, 0.1532], ["O", "4a", 0.3224, 0.1342, 0.4267], ["N", "4a", 0.1222, 0.176, 0.4972], ["N", "4a", 0.2396, 0.179, 0.3011], ["N", "4a", 0.4431, 0.2558, 0.7634], ["Br", "4a", 0.0275, 0.3949, 0.7355]], "relaxed_in": "r²SCAN+rVV10", "before_relaxation": {"source": "a measured one from the Crystallography Open Database", "space_group": "Cc", "cell": {"a": 11.871, "b": 19.84, "c": 7.198, "beta": 124.49}, "sites": [["C", "4a", 0, 0.0168, 0], ["C", "4a", 0.0021, 0.209, 0.4493], ["C", "4a", 0.0254, 0.2391, 0.1942], ["C", "4a", 0.0906, 0.4597, 0.2962], ["C", "4a", 0.1305, 0.1976, 0.323], ["C", "4a", 0.135, 0.4769, 0.8013], ["C", "4a", 0.1714, 0.4036, 0.3494], ["C", "4a", 0.1815, 0.0597, 0.626], ["C", "4a", 0.2067, 0.1329, 0.6862], ["C", "4a", 0.2703, 0.4675, 0.8742], ["C", "4a", 0.3056, 0.4134, 0.4183], ["C", "4a", 0.3563, 0.4759, 0.4243], ["C", "4a", 0.4532, 0.2971, 0.0995], ["H", "4a", 0.0009, 0.2359, 0.7219], ["H", "4a", 0.0112, 0.2622, 0.0668], ["H", "4a", 0.1366, 0.3596, 0.3394], ["H", "4a", 0.1915, 0.1422, 0.8055], ["H", "4a", 0.1984, 0.049, 0.5094], ["H", "4a", 0.2425, 0.0315, 0.7604], ["H", "4a", 0.3033, 0.1436, 0.7477], ["H", "4a", 0.3051, 0.4232, 0.8904], ["H", "4a", 0.3547, 0.2885, 0.012], ["H", "4a", 0.3642, 0.3754, 0.4626], ["H", "4a", 0.472, 0.3427, 0.163], ["H", "4a", 0.4995, 0.0462, 0.7539], ["O", "4a", 0.0395, 0.0475, 0.5408], ["O", "4a", 0.0705, 0.0625, 0.0211], ["O", "4a", 0.2432, 0.2074, 0.1573], ["O", "4a", 0.319, 0.1343, 0.4269], ["N", "4a", 0.1176, 0.1769, 0.4923], ["N", "4a", 0.2362, 0.1786, 0.2995], ["N", "4a", 0.4424, 0.2551, 0.763], ["Br", "4a", 0.0228, 0.4022, 0.7299]]}}, "measured": ["Measured at 150 K: a = 11.871 Å, b = 19.840 Å, c = 7.198 Å and β = 124.49° (Bahadur et al., Acta Crystallographica E, 2009; COD 2221842). The relaxed volume is 3.9% smaller. In the measured cell, the relaxed fractional coordinates put every atom but H within 0.15 Å of its measured place, and every H within 0.26 Å. A measured place of H is often rough, above all where it was found with X-rays, which hardly see H and put it too near the atom that it is bonded to. One C atom's nearest C in the measured crystal lies at 1.34 Å, and in the relaxed one those two lie 1.38 Å apart. Either the calculation or the measurement may be at fault, since published coordinates are often much less sure than the cell."], "notes_on_the_results": {"notes": ["DFT reaches this structure both by itself and after a learned potential has taken the relaxation's first steps. No distortion of lower symmetry was looked for, except any that an order of spins or orbitals brings, so the crystal may be unstable against one.", "The strongest bonds, judged by their lengths, form separate C₁₃H₁₂O₄N₃Br groups, and the shortest contact between those is H–H at 2.21 Å. Between atoms other than H it is O–N at 2.87 Å.", "No moments survive from a start with parallel spins.", "The band gap is indirect, from a point near k = (0.01, 1, −0.38) to the zone-boundary point k = (0.5, 0.5, −0.5). The least direct gap lies at a point near k = (0.08, 0.89, −0.43). Here k is in the reciprocal axes of the conventional cell."]}, "run_times": {"relaxation_and_ground_state": ["The learned potential PET-MAD, first guess at the structure, which DFT may not use (66 atoms): 54 s on 4 vCPUs (AMD EPYC).", "r²SCAN+rVV10 single point, 2 runs (66 atoms, 16 k-points, spin-polarised): 28 to 46 s each on 16 vCPUs (Intel Xeon).", "r²SCAN+rVV10 relaxation, 4 runs (66 atoms): from 24 s (9 k-points, 6 steps) to 53 s (16 k-points, 14 steps) on 16 vCPUs (Intel Xeon), summing to 2.7 min.", "r²SCAN+rVV10 single point with band energies, 3 runs (66 atoms, 16 k-points): from 18 s (bands at 30 k-points) to 27 s (bands at 62 k-points) on 16 vCPUs (AMD EPYC), summing to 64 s.", "Together these used 83 vCPU-minutes."]}}